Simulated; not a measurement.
{"formula": "NaAcOSe", "space_group": "P4/nmm", "property": "relaxed structure and formation energy", "method": {"name": "r²SCAN", "program": "dft", "known_error": "On compounds other than oxides and halides in our tests, it missed measured formation enthalpies by 0.06 eV per atom and volumes by 1.6% on average."}, "notes": ["A learned potential took the relaxation's first steps, and DFT finished it. No distortion of lower symmetry was looked for, except any that an order of spins or orbitals brings, so the crystal may be unstable against one.", "The values with spin–orbit coupling rest on a further run, with no atom moved. All the others leave it out.", "The hull is built from a list of measured and predicted phases of these elements, in the same method. Most of those were relaxed by a learned potential and then loosely by DFT, which in a few left the potential's cell as it was.", "The formation energy is relative to bcc Na, fcc Ac, O₂ molecules and trigonal Se.", "Our list of phases has no other structure of this formula, so none was compared.", "Actinium has no stable isotope, so this crystal is radioactive.", "The gap in r²SCAN is typically 20 to 30% too narrow, by our tests.", "With spin–orbit coupling a gap in r²SCAN is usually too narrow, so it needn't be nearer the real one than the gap without."], "structure": {"origin_choice": 2, "cell": {"a": 4.296, "c": 9.886}, "sites": [["Na", "2a", 0.75, 0.25, 0], ["Ac", "2c", 0.25, 0.25, 0.374], ["O", "2b", 0.75, 0.25, 0.5], ["Se", "2c", 0.25, 0.25, 0.8103]], "relaxed_in": "r²SCAN", "before_relaxation": {"source": "a calculated one from the Alexandria database", "space_group": "P4/nmm", "origin_choice": 2, "cell": {"a": 4.31, "c": 9.954}, "sites": [["Na", "2a", 0.75, 0.25, 0], ["Ac", "2c", 0.25, 0.25, 0.3747], ["O", "2b", 0.75, 0.25, 0.5], ["Se", "2c", 0.25, 0.25, 0.8084]]}}, "values": {"formation_energy_eV_per_atom": -2.562, "energy_above_hull_meV_per_atom": 16, "cohesive_energy_eV_per_atom": 5.05, "band_gap_eV": 3.15, "gap_is_direct": true, "least_direct_gap_eV": 3.15, "density_g_per_cm3": 6.28, "volume_Å3_per_atom": 22.8, "magnetic_order": "none", "formation_energy_with_spin_orbit_eV_per_atom": -2.558, "band_gap_with_spin_orbit_eV": 3.0, "least_direct_gap_with_spin_orbit_eV": 3.0, "dimensions_of_bonding": 3, "is_polar": false, "nearest_neighbours_Å": {"Ac–O": 2.48, "Na–Se": 2.85}, "neighbours": {"Na": "4 Se at 2.85 Å [NaSe₄ tetrahedron, angles 98 to 116°]", "Ac": "4 O at 2.48 Å and 4 Se at 3.54 Å", "O": "4 Ac at 2.48 Å", "Se": "4 Na at 2.85 Å and 4 Ac at 3.54 Å"}, "shortest_distances_of_other_pairs_Å": {"Na–Na": 3.04, "Ac–Ac": 3.93}, "lowest_mixture_of_other_formulas": [{"formula": "Ac2O2Se", "space_group": "I4/mmm", "share_of_atoms": 0.625, "formation_energy_eV_per_atom": -3.364, "structure_is_from": "our own calculations"}, {"formula": "Na2Se", "space_group": "Fm-3m", "share_of_atoms": 0.375, "formation_energy_eV_per_atom": -1.266, "structure_is_from": "the Materials Project"}], "energy_above_that_mixture_meV_per_atom": 16}, "notes_on_the_results": {"notes": ["Through its 4 Se, Na shares edges with 4 Na and 4 Ac, and corners with 4 Na (Na–Se–Na 98°) and 8 Ac. Through its 4 O and 4 Se, Ac shares faces with 4 Ac, edges with 4 Na and 4 Ac, and corners with 8 Na and 4 Ac.", "No moments survive from a start with parallel spins.", "The band gap is direct, at Γ."]}, "run_times": {"relaxation_and_ground_state": ["The learned potential PET-MAD, first guess at the structure, which DFT may not use (8 atoms): 9 s on 4 vCPUs (AMD EPYC).", "r²SCAN single point, 3 runs (8 atoms): from 10 s (32 k-points) to 43 s (64 k-points, spin-polarised) on 4 vCPUs (Intel Xeon), summing to 73 s.", "r²SCAN relaxation (8 atoms, 64 k-points, 7 steps): 74 s on 4 vCPUs (Intel Xeon).", "r²SCAN single point with band energies, 2 runs (8 atoms, 64 k-points): 11 s (bands at 3 k-points) and 30 s (bands at 58 k-points) on 4 vCPUs (Intel Xeon).", "r²SCAN+SOC single point with band energies (8 atoms, 32 k-points, bands at 10 k-points): 71 s on 4 vCPUs (Intel Xeon).", "r²SCAN+SOC single point with band energies (8 atoms, 32 k-points, with a search for the band edges over many further k-points): 2.1 min on 16 vCPUs (Intel Xeon).", "Together these used 52 vCPU-minutes."]}}